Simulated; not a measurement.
{"film": "amorphous In–Zn oxide (In:Zn = 2:1)", "defect": "one added H", "method": "Plane-wave PAW DFT in VASP 6.6.1, with the potentials In_d, Ga_d_GW, Zn, O and H, at 450 eV, in a periodic amorphous cell of about 72 metal atoms, made self-consistent at the one k-point (¼, ¼, ¼). Each run begins with a rough one in PBEsol, which in a charged cell gives a BRMIX warning, as it starts from neutral atoms. Every run is a single point at a structure that r²SCAN relaxed in our DFT code, in a cell that a learned potential had quenched. A defect's structure is a minimum from a search about one site. It needn't be the lowest there, nor its charge the stable one. The cell has one defect for about 100 O, and a uniform background cancels any charge. Its O are matched to the perfect film's by the least movement, which also names any vacant site, and a distance from the defect is from the nearest of that site and its H. r²SCAN and LAK are meta-GGAs, and HSE06 is a screened hybrid. A quadrupole coupling, as NMR sees it, is C_Q = eQV_zz/h, where V_zz is the largest principal value in size of the electric field gradient at the nucleus, with the atoms at rest and no spin. η is that tensor's asymmetry, from 0 to 1, and near 1 the sign of C_Q means little. Q is 2.85783 for ²H, −25.58 for ¹⁷O, 772 for ¹¹⁵In, 107 for ⁷¹Ga and 122 for ⁶⁷Zn, in mb (Pyykkö, Mol. Phys. 116, 1328, 2018), the last good to 8%. The cores are frozen, so their polarisation is left out. The atoms described are any H, any hydroxyl's O, the nearest metal to any H on metal and, where electrons are trapped, the nearby metal or pair of metals whose spheres gain most s electrons in r²SCAN. Beside an H, those must also match the metals that hold the electrons in our DFT code. If that leaves no O or no metal, the most changed one is added, which is that within 4 Å whose 1s level the defect moves most, up or down. In, Ga and Zn count as bonded to O within 2.65, 2.35 and 2.5 Å, and to H within 2.45, 2.2 and 2.25, and H to O within 1.3.", "film's_making": "The film is modelled by 8 cubic, periodic and stoichiometric cells of 168 atoms, with no surface and no hydrogen of their own. A learned potential cooled each from a melt, at 30 K/ps from 1,900 to 700 K, at no pressure. Most compositions were cooled more slowly, but those like this one then tend to crystallise. r²SCAN relaxed the cells to zero pressure, though a cube keeps a shear stress of about 1 GPa, and aged them: it put a vacancy (neutral, and +2) or a proton at each O, or a hydride beside each metal atom, relaxed, undid that and relaxed again, and kept any form that was over 0.04 eV lower with no O–O or metal–metal bond. A wider search can still find lower ones. A sputtered or ALD film isn't made so, and its structure may differ.", "known_errors": "Against PySCF's r²SCAN with all electrons in 11 small molecules, the gradients at In, Ga and Zn were on average 10 to 12% too small with the usual potentials, and 2 to 4% with semicore ones, which free the next s and p shells. With either they were about 4% too small at O, and 3% too large at H. In four cells of amorphous InGaZnO₄, semicore potentials raised In's by 10%, Ga's by 9% and Zn's by 4%. No value here is corrected for that. In five defects' cells with the usual potentials, a cutoff of 600 eV or four k-points moved an element's in r²SCAN by under 1% on average. No larger cell was tried, and no second code has repeated a film.", "lab_check": "Against seven measured couplings of Zn, Ga and O in crystalline oxides and hydroxides, r²SCAN's median miss was 20%, which misses our bar of 15%, LAK's 20% and HSE06's 18%. r²SCAN's were 20 to 26% too small at three Ga, 43% at the one Zn, and up to 17% too large at three O. With semicore potentials, which we tried afterwards, its median miss was 18%. We found none at In or H, or in a film.", "series": "Quadrupole couplings: added H atoms in amorphous In–Zn oxide (In:Zn = 2:1)", "cell": {"name": "cell 7, site 115", "atoms_with_no_defect": "In48 Zn24 O96", "side_Å": 13.01, "film's_density_g/cm³": 6.48}, "charge": "+1", "hydrogen_is": "a hydroxyl", "atoms_within_4_Å_of_the_defect_or_described_below,_by_their_numbers_in_this_cell,_xyz_in_Å": "H 168: 0.00 0.00 0.00; O 115: 0.55 0.35 0.72; O 125: -0.13 -0.97 -1.89; Zn 58: 1.94 -1.15 0.87; In 46: -0.28 1.02 -2.39; In 30: -0.44 1.36 2.41; In 36: -2.74 -0.57 -0.18; O 73: -2.09 -0.36 1.88; O 111: -2.43 1.07 -1.41; O 87: -0.45 2.83 -1.29; O 158: 1.77 1.46 -2.15; O 105: 3.10 -0.92 -0.78; In 21: 1.78 -2.02 -2.00; In 45: -0.75 -1.75 2.83; O 93: -1.48 2.81 1.37; Zn 51: -2.21 2.69 -0.33; In 15: 1.41 3.16 -0.50; O 89: 1.83 -3.03 -0.10; O 80: 1.27 -2.28 2.47; O 100: -2.56 -2.40 -0.96; O 112: 3.09 -0.02 2.10; O 138: 0.19 -0.08 3.81; Zn 57: 3.52 0.87 -1.31; In 44: -1.52 -2.38 -2.78", "about_this_form": ["A wider search in r²SCAN has since found a lower form at this site and charge.", "The film doesn't go back once this defect is undone, so its changes include a lasting rearrangement."], "nuclei": [{"nucleus": "²H of atom 168", "is": "a hydroxyl's H", "neighbours_(and_how_many_O_each_metal_has)": "nearest O at 0.969 and 2.12 Å; its O has Zn at 2.05 Å (5 O), In at 2.20 Å (6 O)", "C_Q_MHz": {"r²SCAN": 0.293, "LAK": 0.294, "HSE06": 0.295}, "η": {"r²SCAN": 0.02, "LAK": 0.02, "HSE06": 0.02}}, {"nucleus": "¹⁷O of atom 115", "is": "a hydroxyl's O", "neighbours_(and_how_many_O_each_metal_has)": "Zn at 2.05 Å (5 O), In at 2.20 Å (6 O); H at 0.969 Å", "from_the_defect_Å": 0.97, "in_the_perfect_film": "Zn at 1.98 Å (4 O), In at 2.07 Å (6 O), In at 2.25 Å (6 O)", "moved_from_there_Å": 0.7, "in_the_perfect_film_in_r²SCAN": {"C_Q_MHz": 3.73, "η": 0.5}, "C_Q_MHz": {"r²SCAN": -6.67, "LAK": -6.93, "HSE06": -6.75}, "η": {"r²SCAN": 0.68, "LAK": 0.6, "HSE06": 0.69}}, {"nucleus": "¹¹⁵In of atom 15", "is": "the most changed metal within 4 Å", "neighbours": "O at 2.05, 2.09, 2.10, 2.14 and 2.40 Å; nearest metal Zn at 2.95 Å", "from_the_defect_Å": 3.5, "in_the_perfect_film": "O at 2.08, 2.12, 2.19, 2.21, 2.25 and 2.41 Å; nearest metal Zn at 3.08 Å", "moved_from_there_Å": 0.38, "in_the_perfect_film_in_r²SCAN": {"C_Q_MHz": -219, "η": 0.44}, "C_Q_MHz": {"r²SCAN": -250, "LAK": -249, "HSE06": -265}, "η": {"r²SCAN": 0.62, "LAK": 0.61, "HSE06": 0.63}}], "other_atoms_within_4_Å": {"columns": "the atom (and its neighbours), its distance from the defect in Å, C_Q in MHz in the perfect film in r²SCAN, the same here in r²SCAN, LAK and HSE06, and η here in r²SCAN", "rows": ["O 125 (In3) 2.12 2.86 2.74 2.38 3.01 0.46", "Zn 58 (5 O, was 4 O) 2.42 13.9 18.4 18.9 18.3 0.24", "In 46 (5 O) 2.61 268 261 258 274 0.29", "In 30 (6 O) 2.80 -327 -262 -260 -276 0.76", "In 36 (4 O) 2.80 -249 -291 -286 -307 0.81", "O 73 (In4) 2.83 1.87 2.12 1.96 2.29 0.40", "O 111 (In3Zn) 3.00 -3.02 -2.77 -2.62 -2.94 0.72", "O 87 (In3Zn) 3.14 1.75 3.42 3.31 3.54 0.91", "O 158 (In3Zn) 3.15 -3.30 -3.27 -3.08 -3.37 0.89", "O 105 (In2Zn2) 3.33 2.41 2.03 1.93 2.10 0.47", "In 21 (6 O, was 5 O) 3.36 158 214 213 226 0.90", "In 45 (5 O) 3.41 148 127 126 134 0.37", "O 93 (In2Zn, was In2Zn2) 3.46 2.68 4.86 4.45 5.10 0.23", "Zn 51 (4 O) 3.49 21.2 24.7 25.4 25.4 0.56", "O 89 (In2Zn2, was In2Zn) 3.54 4.71 2.55 2.38 2.71 0.32", "O 80 (In2Zn2) 3.59 1.82 -2.52 -2.34 -2.70 0.62", "O 100 (In3) 3.64 4.61 4.64 4.20 4.98 0.70", "O 112 (In2Zn2) 3.73 1.74 2.53 2.40 2.64 0.04", "O 138 (In3Zn) 3.81 1.02 1.66 1.55 1.77 0.72", "Zn 57 (5 O) 3.85 -10.1 -15.6 -15.8 -16.1 0.39", "In 44 (5 O) 3.96 181 178 176 189 0.35"]}, "run_times": ["r²SCAN ground state, with core levels and field gradients, in VASP, 2 runs (168 to 169 atoms): 572 to 639 s each on 16 vCPUs (AMD EPYC, Intel Xeon).", "LAK ground state, with core levels and field gradients, in VASP (169 atoms): 718 s on 16 vCPUs (AMD EPYC).", "HSE06 ground state, with core levels and field gradients, in VASP (169 atoms): 2,232 s on 16 vCPUs (Intel Xeon)."]}